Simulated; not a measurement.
{"subject": "a clean grain boundary", "material": "W (bcc)", "boundary": "Σ3 (110) twist boundary", "method": "Plane-wave PAW DFT in our DFT code, at 0 K, without vibrations or spin–orbit coupling. The cell is a periodic bicrystal of 39 atoms, with two equivalent boundaries about 15 Å apart. r²SCAN relaxed its atoms (to 0.01 eV/Å, from a shaken start in place of the program's test for saddles) and its third vector, with the other two held at r²SCAN's bulk lattice. The boundary's energy is the bicrystal's excess over the perfect crystal, on the same k-points in the plane. The work of separation is the energy to part one boundary into two faces in the same repeat, so it has no plastic work and no larger reconstruction. The faces are as the cut leaves them, and may keep part of the boundary. r²SCAN relaxed the faces on a coarser mesh, and their energy is on the bicrystal's. The values in PBEsol and RPBE are single points on r²SCAN's structures, scaled evenly to each method's own bulk volume. The bicrystal's mesh has 156 k-points, a Gaussian smearing of 0.15 eV is extrapolated to none, and the smooth cutoff's middle is 450 eV in r²SCAN, 450 eV in PBEsol and 450 eV in RPBE. The search for lower electronic states was on for these energies.", "search": "Potentials only proposed the structures. 3,055 trials, many with annealing, varied the grains' slide and the boundary's number of atoms, in repeats of up to 4 coincidence cells. Most ran on the learned potential NEP89, and the learned potential PET-MAD ranked the best. The first two searches, which were independent, ended on the same energy. r²SCAN relaxed 2 candidates, and this is the lowest that ended soundly, or the simplest within 0.003 J/m² plus 0.7% of it. The cut is the weakest that the potential found among 15 flat and wavy ones.", "lab_check": "This sort missed its lab check, of clean boundaries in metals. The median of three of our higher-energy boundaries stood for a polycrystal. The energies were measured hot, and ours are at 0 K. Works of separation are unchecked.", "our_tests": "These are of samples from all our crystals. Of 62 boundaries searched again, about three times as long and from other seeds, 4 fell by 3 to 5% in energy and no other by over 1%. In 30, grains 1.7 times as thick changed the energy by 1.3% on average (at most 6.5%), and the excess volume by 0.03 Å (10% of its mean). Relaxing 13 again, with no symmetry and the program's own tolerances and test for saddles, left 12 within 0.5%, while one grain of the other transformed. On six, VASP's r²SCAN was within 3% of our DFT code's in the work of separation, and in the energy within 4%, or 0.003 J/m² for a twin of 0.02.", "geometry": {"disorientation_deg": 60.0, "lower_grain's_directions": {"x": "[1-12]", "y": "[1-1-1]"}, "r²SCAN_lattice_constants_A": [3.169, 3.169, 3.169], "in_series": ["twist on (110), at 70.5° (the twist angle)"]}, "boundary_energy_J_m2": {"r²SCAN": 0.885, "PBEsol": 0.803, "RPBE": 0.76}, "work_of_separation_J_m2": {"r²SCAN": 6.17, "PBEsol": 6.33, "RPBE": 5.42}, "agreement": "The methods agree on the sign of the boundary's energy, and span 14% of r²SCAN's value. The methods agree on the sign of the work of separation, and span 15% of r²SCAN's value.", "r²SCAN_form": {"about": "A bond joins atoms within 3.83 Å. An atom is disturbed if its nearest shells, of twelve or more atoms, lie, as a root mean square, over a tenth of the shortest bond from their places in either grain. A hole's radius is the distance from its middle to the nearest nucleus. Counts are for one boundary.", "excess_volume_A3_per_A2": 0.08, "repeat_in_coincidence_cells": 1, "repeat's_area_A2": 21.3, "the_boundary's_plane_is": "no mirror or glide plane", "disturbed_atoms_per_nm2": 28.2, "net_bonds_missing_per_nm2": 9.4, "bonds_cut_in_separation_per_nm2": 46.9, "shortest_distances_A": {"bicrystal": {"W–W": 2.72}, "bulk": {"W–W": 2.74}}, "roomiest_hole's_radius_A": {"bicrystal": 1.96, "bulk": 1.77}}, "r²SCAN_sites": {"about": "The 2 most disturbed of the boundary's unlike sites, and then the bulk's.", "columns": ["element", "height_over_the_boundary_A", "in_each_repeat", "bonds", "shortest_bond_A", "mean_bond_A", "voronoi_volume_A3", "bader_charge_e"], "rows": [["W", 1.12, 2, 14, 2.74, 2.95, 16.5, 0.02], ["W", 1.19, 4, 13, 2.72, 2.91, 16.1, -0.02], ["W", "bulk", null, 14, 2.74, 2.93, 15.9, 0.0]]}, "r²SCAN_structure": {"about": "The relaxed bicrystal, in Cartesian Å. One boundary lies at z = 14.57, and the other at about -1.", "cell": [[7.762, 0.0, 0.0], [0.0, 2.744, 0.0], [3.881, 0.0, 29.292]], "atoms": ["W 1.29 1.83 2.21", "W 6.47 0.92 2.21", "W 3.88 0.00 2.22", "W 7.76 0.00 4.44", "W 5.18 1.83 4.45", "W 2.59 0.92 4.45", "W 6.47 0.91 6.69", "W 1.29 1.83 6.69", "W 3.88 0.00 6.69", "W 2.59 0.92 8.93", "W 5.18 1.83 8.93", "W 7.76 0.00 8.93", "W 3.88 0.00 11.15", "W 6.47 0.92 11.17", "W 9.05 1.83 11.17", "W 5.17 1.82 13.38", "W 2.60 0.93 13.38", "W 7.76 0.00 13.45", "W 3.88 0.00 15.69", "W 9.05 0.93 15.76", "W 6.48 1.82 15.76", "W 2.59 1.83 17.97", "W 5.17 0.91 17.97", "W 7.76 0.00 17.99", "W 3.88 0.00 20.21", "W 6.47 1.83 20.22", "W 9.06 0.92 20.22", "W 5.18 0.92 22.45", "W 10.35 1.83 22.45", "W 7.76 0.00 22.46", "W 3.88 0.00 24.68", "W 9.05 0.91 24.70", "W 6.47 1.83 24.70", "W 10.36 1.82 26.90", "W 5.17 0.93 26.90", "W 7.76 0.00 26.98", "W 3.88 0.00 29.22", "W 6.48 0.93 29.29", "W 9.05 1.82 29.29"]}, "run_times": ["search for the boundary's low forms, on the learned potential NEP89 (in LAMMPS) and the learned potential PET-MAD, 2 runs: 429 to 458 s each on 16 vCPUs (AMD EPYC, Intel Xeon).", "r²SCAN relaxation of the bulk, in our DFT code (1 atoms): 18 s on 16 vCPUs (AMD EPYC).", "r²SCAN relaxation of one form of the boundary, with single points of it and of the perfect crystal, in our DFT code, 2 runs (39 atoms): 143 s each on 16 vCPUs (AMD EPYC).", "search for the boundary's lowest vacancy and self-interstitial, on the search's potentials (156 atoms): 73 s on 16 vCPUs (AMD EPYC).", "r²SCAN relaxation of the boundary's supercell, in our DFT code, 2 runs (156 atoms): 64 to 75 s each on 16 vCPUs (AMD EPYC).", "search for the weakest cut, on the learned potential PET-MAD (39 atoms): 32 s on 16 vCPUs (AMD EPYC).", "r²SCAN relaxation and single point of the cleaved cell, in our DFT code (39 atoms): 349 s on 16 vCPUs (AMD EPYC).", "r²SCAN single points of the bicrystal and the perfect crystal, in our DFT code (39 atoms): 365 s on 16 vCPUs (AMD EPYC).", "PBEsol relaxation of the bulk, in our DFT code (1 atoms): 13 s on 16 vCPUs (AMD EPYC).", "PBEsol single points of the bicrystal and the perfect crystal, in our DFT code (39 atoms): 179 s on 16 vCPUs (AMD EPYC).", "PBEsol single point of the cleaved cell, in our DFT code (39 atoms): 159 s on 16 vCPUs (AMD EPYC).", "RPBE relaxation of the bulk, in our DFT code (1 atoms): 14 s on 16 vCPUs (AMD EPYC).", "RPBE single points of the bicrystal and the perfect crystal, in our DFT code (39 atoms): 182 s on 16 vCPUs (AMD EPYC).", "RPBE single point of the cleaved cell, in our DFT code (39 atoms): 167 s on 16 vCPUs (AMD EPYC)."]}